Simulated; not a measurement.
{"material": "amorphous SiO₂/largely crystalline HfO₂ with an oxide layer of 50% La and 50% Y", "family": "dipole layers between amorphous silica and largely crystalline hafnia", "design": {"dopant": "Y", "codopant": "La", "share": 50}, "added_cations_1e14_per_cm2": {"La": 3.63, "Y": 3.63}, "method": "Learned potentials made this structure. NEP89 quenched the two films, and PET-MAD relaxed them, and then, with every mass set to 25 u, melted the middle of the stack at 5000 K, held it at 3200 K for 4.5 ps, cooled it to 1400 K in 9 ps and then to 100 K, and relaxed it. r²SCAN at 500 eV (PAW, Γ point, dipole correction) then relaxed it for up to 12 steps, towards 0.12 eV/Å. Atoms tagged 0 stayed where the potentials put them, and those tagged 2 moved as one body. The undoped stacks' and crystalline oxides' values were calculated beforehand in the DFT code, with the same PAW files. A threshold shift is the vacuum step of a blank, which is the same stack with a layer of HfO₂, less this stack's.", "check_against_measurements": "This method missed its check: for six elements, differences between mean shifts were 0.32 V off, where 0.25 was allowed and predicting no change gives 0.44. That supports a large change's direction, and not its size. The other quantities are unchecked. Measured with Y alone, in other stacks: −0.14 V for 0.1 nm of its oxide, and −0.22 V for 0.7 nm (Zheng et al., IEEE Transactions on Electron Devices, 2022).", "limits": "There is no silicon channel, gate metal or fixed charge, and the layer was put at the interface by hand. The potentials have no explicit long-range electrostatics. PET-MAD's energies favour large dipoles more than r²SCAN's do, so it probably exaggerates differences between layers. The slab's free faces can set its gap. The melt's height is fixed by an assumed volume for each oxide, which the added thickness mostly repeats.", "note": "This is one small glass. Its step scatters from glass to glass by 0.6 to 1.2 V, depending on the layer, so only the mean of many is a prediction. A state's shares are as the DFT code divides it among the atoms, and another division would give other shares.", "zero_of_the_shifts": "The blank only adds HfO₂ to HfO₂, which should shift nothing, yet its vacuum step lies 0.26 ± 0.05 V from that of the stack with no layer, for an unknown cause. So the zero of these shifts is unsure by about that much, and those from the blank were mostly more negative than the measured ones.", "threshold_shift_of_all_cells_V": {"mean": -0.47, "standard_error": 0.073, "cells": 127, "mean_from_the_stack_with_no_layer": -0.209}, "r2SCAN": {"vacuum_step_hafnia_less_silica_eV": -0.226, "slab_gap_eV": 3.92, "highest_filled_state_shares": {"O": 0.95, "Si": 0.0, "Hf": 0.02, "La": 0.03, "Y": 0.0}, "lowest_empty_state_shares": {"O": 0.66, "Si": 0.28, "Hf": 0.01, "La": 0.02, "Y": 0.03}, "threshold_shift_V": -1.294, "largest_force_left_eV_per_angstrom": 0.088, "dopants": {"La": {"effective_coordination_number": 4.73, "oxygen_bond_angstrom": 2.415, "share_of_its_oxygens_on_Si": 0.28, "share_of_its_oxygens_on_Hf": 0.72}, "Y": {"effective_coordination_number": 4.81, "oxygen_bond_angstrom": 2.254, "share_of_its_oxygens_on_Si": 0.56, "share_of_its_oxygens_on_Hf": 0.5}}, "Si_O_Si_bridges": 42, "oxygens_on_one_Si": 12, "O_O_bonds": 0}, "structure_from_the_learned_potentials": {"cell_angstrom": [10.5, 10.5, 29.0], "elements": "O Si O Si O O O Si O O Si Si O O Si Si O Si O Si O O O O O O Si O O Si Si O Si O O O O O O O O O Si O Si Si Si Si O O O O O O O O Si Si O O O O Si Si O O Si O O O O Si O O Hf O Hf O O O O O O O Hf Hf O Hf O O O O O O O O O O O Hf O Hf O O O Hf Hf O Hf O Hf O O O O Hf O O O O O Hf Hf Hf O Hf O Hf O O O O O Hf Hf O Hf Hf Hf O Hf O Hf O O O O La O O La O O Y O O Y Y O Y La O O La", "tags": "10011010111001110001011000111001110010000001100101111000100010110011111012112111111111122212211122222221211122212221212122211111222121122221112211111111111111111111", "positions_angstrom": [[7.306, 1.666, 12.074], [8.084, 5.656, 6.455], [2.458, 1.23, 7.651], [4.09, 1.191, 12.75], [4.073, 6.267, 9.822], [4.621, 7.228, 5.36], [2.53, 2.892, 9.73], [8.967, 0.831, 7.039], [3.564, 8.047, 11.806], [5.655, 8.368, 10.432], [1.771, 2.123, 10.984], [7.81, 8.662, 6.656], [7.625, 8.585, 8.29], [8.495, 7.425, 10.308], [3.15, 6.657, 11.107], [6.576, 9.196, 9.401], [8.011, 5.58, 8.083], [2.859, 3.557, 5.622], [8.404, 7.239, 6.128], [0.397, 6.814, 14.641], [5.014, 1.647, 7.098], [8.691, 8.742, 12.702], [6.668, 4.077, 11.266], [6.356, 9.006, 6.024], [0.539, 3.223, 7.82], [4.599, 8.04, 7.823], [6.237, 2.497, 11.199], [9.062, 5.066, 10.67], [5.826, 8.134, 13.103], [5.016, 5.669, 5.774], [3.93, 6.607, 8.25], [7.606, 9.893, 10.45], [1.218, 7.386, 9.034], [3.01, 5.44, 12.126], [9.648, 1.973, 6.091], [4.716, 5.544, 7.352], [1.052, 0.922, 10.167], [10.43, 6.488, 8.807], [6.643, 5.344, 5.69], [5.637, 10.237, 8.613], [2.336, 6.854, 8.007], [2.965, 3.714, 7.234], [6.07, 1.26, 8.245], [7.535, 5.955, 12.837], [5.017, 8.78, 11.898], [10.417, 3.417, 6.301], [4.815, 8.59, 6.294], [8.637, 8.836, 11.118], [9.85, 0.458, 8.334], [10.075, 9.554, 10.808], [4.105, 1.309, 14.319], [0.877, 3.197, 11.696], [1.618, 6.918, 10.556], [3.967, 4.629, 5.027], [7.546, 1.38, 7.598], [0.984, 8.976, 8.899], [8.355, 2.015, 13.328], [3.644, 0.997, 6.509], [3.87, 9.921, 6.079], [9.304, 4.615, 6.07], [4.822, 2.481, 12.01], [1.226, 3.705, 5.318], [8.934, 6.138, 9.388], [8.012, 4.717, 11.954], [8.76, 9.914, 6.252], [3.258, 1.998, 5.262], [0.223, 10.27, 9.478], [4.78, 10.364, 12.072], [6.055, 2.099, 9.635], [0.789, 7.536, 13.247], [4.586, 5.386, 19.939], [2.073, 2.758, 8.186], [5.424, 3.976, 15.471], [3.237, 9.169, 22.151], [8.235, 3.872, 18.285], [9.692, 1.963, 17.705], [1.485, 8.055, 22.437], [1.26, 7.836, 20.352], [3.097, 9.224, 19.064], [0.641, 10.143, 15.199], [8.749, 7.87, 20.352], [8.284, 5.351, 19.837], [6.9, 2.173, 18.064], [1.942, 5.363, 19.543], [3.148, 7.023, 19.788], [3.423, 3.751, 19.436], [7.847, 9.155, 15.599], [10.236, 0.142, 23.539], [8.484, 4.24, 23.966], [4.983, 4.239, 23.973], [6.577, 6.633, 15.61], [8.487, 1.434, 23.914], [1.487, 9.494, 23.963], [4.899, 2.6, 20.341], [8.759, 3.602, 12.875], [8.409, 2.692, 20.283], [10.234, 9.17, 22.15], [8.484, 9.492, 23.965], [4.984, 6.682, 23.916], [3.236, 5.389, 23.542], [10.232, 1.392, 21.955], [3.237, 0.139, 23.542], [1.482, 6.684, 23.908], [6.499, 5.04, 18.103], [1.481, 1.435, 23.912], [10.276, 1.911, 19.603], [10.276, 5.891, 20.005], [3.947, 7.15, 17.868], [6.735, 0.14, 23.542], [3.238, 3.92, 22.151], [8.483, 2.804, 22.44], [1.012, 0.201, 19.625], [6.731, 3.921, 22.152], [3.237, 1.393, 21.96], [4.986, 9.49, 23.969], [3.088, 0.657, 19.862], [6.73, 6.643, 21.96], [5.011, 7.859, 20.337], [6.732, 9.171, 22.15], [1.748, 2.601, 20.293], [10.235, 6.642, 21.955], [8.484, 8.055, 22.439], [6.734, 5.389, 23.544], [4.959, 5.598, 16.66], [3.301, 1.778, 18.319], [10.075, 9.137, 19.533], [1.233, 7.163, 15.99], [5.055, 8.948, 18.302], [1.488, 4.242, 23.965], [3.236, 6.643, 21.958], [4.988, 1.433, 23.918], [0.655, 5.2, 14.445], [8.486, 6.681, 23.909], [7.486, 7.757, 14.213], [6.453, 6.301, 19.775], [10.236, 3.918, 22.15], [4.985, 8.053, 22.44], [1.487, 2.804, 22.438], [10.236, 5.39, 23.538], [9.637, 1.039, 13.266], [6.917, 1.236, 19.822], [6.73, 7.757, 18.354], [4.984, 2.802, 22.442], [6.734, 1.395, 21.958], [3.917, 6.141, 15.086], [4.42, 9.914, 16.73], [10.354, 6.848, 18.34], [0.928, 4.94, 17.02], [2.566, 1.233, 12.116], [3.538, 4.269, 17.506], [5.02, 1.91, 16.385], [9.091, 4.966, 16.898], [9.877, 9.279, 17.594], [9.161, 0.401, 16.033], [9.325, 7.078, 14.941], [10.295, 4.018, 19.088], [0.328, 9.8, 13.114], [0.791, 5.174, 12.297], [7.754, 1.821, 14.81], [8.519, 7.277, 17.051], [2.078, 9.174, 16.696], [5.299, 0.054, 19.529], [8.704, 0.197, 19.753], [5.081, 5.186, 13.572]]}, "structure_after_r2SCAN": {"cell_angstrom": [10.5, 10.5, 29.0], "elements": "O Si O Si O O O Si O O Si Si O O Si Si O Si O Si O O O O O O Si O O Si Si O Si O O O O O O O O O Si O Si Si Si Si O O O O O O O O Si Si O O O O Si Si O O Si O O O O Si O O Hf O Hf O O O O O O O Hf Hf O Hf O O O O O O O O O O O Hf O Hf O O O Hf Hf O Hf O Hf O O O O Hf O O O O O Hf Hf Hf O Hf O Hf O O O O O Hf Hf O Hf Hf Hf O Hf O Hf O O O O La O O La O O Y O O Y Y O Y La O O La", "tags": "10011010111001110001011000111001110010000001100101111000100010110011111012112111111111122212211122222221211122212221212122211111222121122221112211111111111111111111", "positions_angstrom": [[7.343, 1.658, 12.011], [8.084, 5.656, 6.455], [2.458, 1.23, 7.651], [4.138, 1.129, 12.662], [4.077, 6.251, 9.811], [4.621, 7.228, 5.36], [2.547, 2.897, 9.717], [8.967, 0.831, 7.039], [3.59, 8.034, 11.782], [5.68, 8.301, 10.388], [1.8, 2.102, 10.963], [7.81, 8.662, 6.656], [7.625, 8.585, 8.29], [8.509, 7.424, 10.303], [3.151, 6.649, 11.094], [6.576, 9.19, 9.397], [8.011, 5.58, 8.083], [2.859, 3.557, 5.622], [8.404, 7.239, 6.128], [0.472, 6.863, 14.522], [5.014, 1.647, 7.098], [8.715, 8.765, 12.693], [6.694, 4.075, 11.236], [6.356, 9.006, 6.024], [0.539, 3.223, 7.82], [4.599, 8.04, 7.823], [6.265, 2.497, 11.171], [9.093, 5.04, 10.628], [5.863, 8.11, 13.057], [5.016, 5.669, 5.774], [3.93, 6.607, 8.25], [7.59, 9.884, 10.453], [1.217, 7.388, 9.029], [3.014, 5.417, 12.085], [9.648, 1.973, 6.091], [4.716, 5.544, 7.352], [1.068, 0.927, 10.125], [10.43, 6.488, 8.807], [6.643, 5.344, 5.69], [5.637, 10.237, 8.613], [2.336, 6.854, 8.007], [2.965, 3.714, 7.234], [6.07, 1.26, 8.245], [7.599, 5.964, 12.769], [5.056, 8.743, 11.852], [10.417, 3.417, 6.301], [4.815, 8.59, 6.294], [8.639, 8.839, 11.116], [9.85, 0.458, 8.334], [10.06, 9.565, 10.773], [4.121, 1.164, 14.228], [0.923, 3.161, 11.706], [1.63, 6.925, 10.537], [3.967, 4.629, 5.027], [7.546, 1.38, 7.598], [0.984, 8.976, 8.899], [8.424, 1.984, 13.244], [3.644, 0.997, 6.509], [3.87, 9.921, 6.079], [9.304, 4.615, 6.07], [4.852, 2.461, 11.983], [1.226, 3.705, 5.318], [8.937, 6.14, 9.386], [8.046, 4.706, 11.919], [8.76, 9.914, 6.252], [3.258, 1.998, 5.262], [0.225, 10.272, 9.469], [4.848, 10.338, 11.949], [6.048, 2.12, 9.61], [0.821, 7.558, 13.107], [4.728, 5.304, 19.752], [2.073, 2.758, 8.186], [5.492, 3.888, 15.309], [3.403, 9.088, 21.954], [8.406, 3.787, 18.079], [9.858, 1.878, 17.539], [1.651, 7.974, 22.239], [1.415, 7.783, 20.153], [3.279, 9.168, 18.885], [0.698, 10.14, 15.097], [8.936, 7.795, 20.146], [8.462, 5.3, 19.592], [7.103, 2.045, 17.854], [2.096, 5.285, 19.433], [3.293, 6.958, 19.612], [3.555, 3.687, 19.265], [7.843, 9.129, 15.608], [10.401, 0.061, 23.342], [8.65, 4.158, 23.768], [5.149, 4.158, 23.776], [6.654, 6.541, 15.502], [8.653, 1.353, 23.717], [1.653, 9.412, 23.766], [5.041, 2.496, 20.139], [8.795, 3.587, 12.826], [8.566, 2.635, 20.089], [10.4, 9.088, 21.953], [8.65, 9.41, 23.768], [5.15, 6.601, 23.718], [3.402, 5.308, 23.344], [10.398, 1.311, 21.758], [3.403, 0.058, 23.345], [1.648, 6.602, 23.711], [6.62, 4.891, 17.948], [1.647, 1.354, 23.715], [10.457, 1.862, 19.425], [10.461, 5.807, 19.814], [4.066, 7.081, 17.698], [6.901, 0.059, 23.344], [3.403, 3.838, 21.953], [8.649, 2.723, 22.242], [1.195, 0.15, 19.397], [6.897, 3.839, 21.955], [3.403, 1.312, 21.762], [5.151, 9.409, 23.772], [3.294, 0.604, 19.666], [6.896, 6.562, 21.762], [5.167, 7.774, 20.146], [6.898, 9.09, 21.952], [1.922, 2.527, 20.102], [10.4, 6.561, 21.758], [8.65, 7.974, 22.242], [6.899, 5.307, 23.346], [5.073, 5.502, 16.538], [3.481, 1.691, 18.102], [10.242, 9.108, 19.397], [1.385, 7.206, 15.808], [5.22, 8.845, 18.123], [1.654, 4.16, 23.768], [3.402, 6.562, 21.761], [5.154, 1.352, 23.72], [0.685, 5.239, 14.329], [8.652, 6.6, 23.712], [7.527, 7.773, 14.202], [6.6, 6.18, 19.61], [10.402, 3.836, 21.953], [5.151, 7.971, 22.243], [1.652, 2.723, 22.241], [10.402, 5.308, 23.341], [9.717, 1.048, 13.094], [7.086, 1.165, 19.641], [6.858, 7.616, 18.192], [5.15, 2.721, 22.245], [6.899, 1.313, 21.76], [3.989, 6.052, 14.994], [4.585, 9.809, 16.547], [10.58, 6.701, 18.119], [1.117, 4.922, 16.82], [2.616, 1.17, 12.032], [3.584, 4.231, 17.349], [5.24, 1.76, 16.206], [9.227, 4.875, 16.694], [9.994, 9.172, 17.466], [9.24, 0.331, 15.991], [9.412, 7.136, 14.861], [10.469, 3.939, 18.886], [0.42, 9.82, 13.041], [0.788, 5.158, 12.222], [7.833, 1.735, 14.72], [8.679, 7.167, 16.984], [2.218, 9.206, 16.581], [5.499, -0.034, 19.313], [8.873, 0.144, 19.599], [5.151, 5.167, 13.455]]}, "run_times": ["melt and quench of 2 cells with the learned potential PET-MAD, 64 runs (164 atoms): 2,555 to 6,030 s each on 4 vCPUs (AMD EPYC, Intel Xeon).", "r²SCAN relaxation, 128 runs (164 atoms): 91 to 1,056 s each on 16 vCPUs (AMD EPYC, Intel Xeon).", "HSE06 single point, 4 runs (164 atoms): 394 to 1,043 s each on 16 vCPUs (AMD EPYC, Intel Xeon)."]}